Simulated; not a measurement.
{"material": "amorphous SiO₂/largely crystalline HfO₂ with an oxide layer of 75% Ge and 25% Ce", "family": "dipole layers between amorphous silica and largely crystalline hafnia", "design": {"dopant": "Ge", "codopant": "Ce", "share": 25}, "added_cations_1e14_per_cm2": {"Ce": 1.81, "Ge": 5.44}, "method": "Learned potentials made this structure. NEP89 quenched the two films, and PET-MAD relaxed them, and then, with every mass set to 25 u, melted the middle of the stack at 5000 K, held it at 3200 K for 4.5 ps, cooled it to 1400 K in 9 ps and then to 100 K, and relaxed it. r²SCAN at 500 eV (PAW, Γ point, dipole correction) then relaxed it for up to 12 steps, towards 0.12 eV/Å. Atoms tagged 0 stayed where the potentials put them, and those tagged 2 moved as one body. The undoped stacks' and crystalline oxides' values were calculated beforehand in the DFT code, with the same PAW files. A threshold shift is the vacuum step of a blank, which is the same stack with a layer of HfO₂, less this stack's.", "check_against_measurements": "This method missed its check: for six elements, differences between mean shifts were 0.32 V off, where 0.25 was allowed and predicting no change gives 0.44. That supports a large change's direction, and not its size. The other quantities are unchecked. No measured shift was compared for Ce. No measured shift was compared for Ge.", "limits": "There is no silicon channel, gate metal or fixed charge, and the layer was put at the interface by hand. The potentials have no explicit long-range electrostatics. PET-MAD's energies favour large dipoles more than r²SCAN's do, so it probably exaggerates differences between layers. The slab's free faces can set its gap. The melt's height is fixed by an assumed volume for each oxide, which the added thickness mostly repeats.", "note": "This is one small glass. Its step scatters from glass to glass by 0.6 to 1.2 V, depending on the layer, so only the mean of many is a prediction. A state's shares are as the DFT code divides it among the atoms, and another division would give other shares.", "zero_of_the_shifts": "The blank only adds HfO₂ to HfO₂, which should shift nothing, yet its vacuum step lies 0.26 ± 0.05 V from that of the stack with no layer, for an unknown cause. So the zero of these shifts is unsure by about that much, and those from the blank were mostly more negative than the measured ones.", "threshold_shift_of_all_cells_V": {"mean": -0.281, "standard_error": 0.07, "cells": 121, "mean_from_the_stack_with_no_layer": -0.006}, "r2SCAN": {"vacuum_step_hafnia_less_silica_eV": -1.23, "slab_gap_eV": 1.311, "highest_filled_state_shares": {"O": 0.95, "Si": 0.0, "Hf": 0.05, "Ce": 0.0, "Ge": 0.0}, "lowest_empty_state_shares": {"O": 0.05, "Si": 0.0, "Hf": 0.0, "Ce": 0.95, "Ge": 0.0}, "threshold_shift_V": -0.666, "largest_force_left_eV_per_angstrom": 0.11, "dopants": {"Ce": {"effective_coordination_number": 5.44, "oxygen_bond_angstrom": 2.229, "share_of_its_oxygens_on_Si": 0.55, "share_of_its_oxygens_on_Hf": 0.45}, "Ge": {"effective_coordination_number": 4.19, "oxygen_bond_angstrom": 1.777, "share_of_its_oxygens_on_Si": 0.52, "share_of_its_oxygens_on_Hf": 0.24}}, "Si_O_Si_bridges": 40, "oxygens_on_one_Si": 16, "O_O_bonds": 0}, "structure_from_the_learned_potentials": {"cell_angstrom": [10.5, 10.5, 29.0], "elements": "O O O O Si Si O Si Si Si Si O O Si O O O O Si O O O Si O O O Si Si O Si Si Si Si O O O O Si O O O Si O Si O O O O Si O O O O O O Si Si O Si O O O O O Si O O O O Si O O Hf O O O O O O O O O O O O O O Hf O Hf O Hf O O Hf O O O O O Hf Hf O Hf O O O O O Hf O Hf Hf Hf O Hf O Hf O Hf O O O O O O Hf Hf Hf O Hf O O O Hf Hf Hf O O O O Hf Hf O O Ce O O O O O Ge Ge O O O O Ge O Ce O O O O Ge Ge Ge O", "tags": "111001101011111101001001001001000101011101111011100000110100111010100101112111121122211222112212121121212222222112221212121211122212112121121112111111111111111111111111", "positions_angstrom": [[1.64, 3.29, 10.434], [10.294, 7.28, 12.134], [5.999, 1.502, 11.972], [1.158, 9.436, 7.172], [10.282, 9.322, 7.978], [5.596, 2.759, 12.934], [10.08, 0.222, 15.124], [3.871, 9.848, 6.486], [1.335, 1.759, 10.71], [7.702, 5.45, 6.437], [3.58, 0.312, 9.32], [4.408, 7.301, 10.879], [1.324, 5.802, 10.785], [2.426, 2.411, 13.413], [3.823, 8.926, 13.002], [10.266, 1.416, 10.56], [6.388, 6.367, 6.238], [8.157, 1.036, 13.305], [8.786, 3.986, 8.83], [4.925, 8.612, 6.316], [10.272, 4.511, 9.053], [4.45, 1.598, 8.807], [5.206, 7.167, 6.999], [8.036, 0.054, 10.833], [5.641, 7.363, 8.564], [8.546, 9.056, 5.398], [3.637, 8.63, 11.418], [4.771, 2.083, 7.294], [7.656, 3.997, 5.703], [1.21, 4.648, 9.718], [1.164, 9.407, 5.56], [3.706, 4.853, 7.894], [9.131, 0.048, 5.801], [4.707, 5.055, 9.196], [3.899, 6.18, 6.958], [8.091, 3.893, 10.327], [9.299, 10.493, 7.43], [7.294, 4.859, 11.414], [6.546, 9.541, 12.746], [1.812, 3.891, 13.522], [9.624, 7.906, 7.517], [9.66, 10.421, 10.792], [4.577, 10.093, 15.003], [7.181, 0.423, 12.164], [4.11, 9.95, 10.584], [0.422, 7.996, 5.152], [2.095, 0.833, 9.647], [6.685, 6.108, 10.611], [5.321, 6.441, 9.842], [3.931, 3.467, 7.062], [6.352, 2.299, 7.162], [4.395, 0.877, 6.251], [0.125, 0.099, 5.094], [2.744, 9.601, 5.301], [4.019, 2.567, 13.284], [0.526, 1.493, 15.648], [9.46, 7.758, 5.882], [2.054, 8.31, 11.192], [7.792, 2.586, 6.508], [8.871, 6.288, 5.661], [8.177, 5.492, 12.63], [6.04, 4.067, 12.088], [9.954, 2.772, 15.524], [8.246, 1.367, 5.519], [4.835, 6.614, 15.203], [8.867, 2.793, 7.719], [1.892, 1.494, 12.199], [2.251, 5.004, 8.593], [7.91, 5.144, 8.043], [1.344, 6.998, 11.821], [3.472, 9.816, 8.074], [10.214, 9.456, 9.598], [2.154, 2.541, 18.449], [5.833, 1.948, 19.764], [1.499, 9.442, 23.903], [6.132, 7.467, 18.676], [3.319, 7.636, 18.163], [5.736, 9.484, 20.159], [8.494, 5.967, 19.972], [6.742, 5.944, 23.906], [0.413, 9.658, 19.474], [3.307, 4.227, 18.012], [1.814, 7.692, 22.086], [9.557, 9.447, 23.853], [9.553, 5.951, 23.86], [8.25, 0.72, 18.34], [0.483, 2.343, 19.707], [5.594, 0.694, 23.474], [4.344, 4.202, 21.893], [8.186, 5.948, 22.384], [3.112, 9.294, 20.144], [4.508, 7.735, 19.824], [4.344, 0.694, 21.888], [7.07, 4.196, 22.09], [7.244, 2.702, 18.723], [7.068, 0.696, 22.09], [3.261, 6.12, 20.201], [4.3, 5.954, 23.851], [6.223, 4.438, 18.395], [1.641, 5.387, 16.038], [5.598, 4.196, 23.478], [4.45, 0.629, 19.837], [7.068, 7.696, 22.092], [7.471, 6.024, 18.034], [1.817, 0.694, 22.086], [9.596, 0.696, 21.9], [9.556, 2.446, 23.855], [6.743, 9.446, 23.906], [1.814, 4.198, 22.08], [2.932, 9.444, 22.37], [4.301, 9.447, 23.843], [9.694, 0.742, 19.801], [2.013, 9.178, 18.298], [0.351, 0.694, 23.481], [9.595, 4.198, 21.901], [5.594, 7.695, 23.478], [3.785, 2.043, 16.517], [0.352, 4.195, 23.482], [2.997, 0.574, 18.339], [0.349, 7.693, 23.484], [8.524, 7.957, 18.198], [1.498, 5.941, 23.904], [8.464, 9.449, 20.267], [1.499, 2.448, 23.897], [5.679, 6.01, 16.442], [0.788, 7.536, 18.127], [10.133, 4.706, 16.282], [2.934, 5.946, 22.373], [8.184, 9.446, 22.382], [4.301, 2.447, 23.842], [9.974, 4.213, 19.784], [6.742, 2.446, 23.902], [5.319, 10.321, 17.809], [2.588, 9.781, 16.31], [8.186, 2.446, 22.38], [9.856, 7.687, 19.683], [2.933, 2.447, 22.368], [10.298, 5.503, 14.381], [8.546, 2.533, 20.299], [9.596, 7.693, 21.9], [0.573, 5.939, 20.004], [2.118, 5.916, 18.554], [7.104, 9.384, 18.669], [4.343, 7.694, 21.89], [4.061, 5.236, 14.658], [7.866, 1.482, 15.333], [7.156, 9.914, 15.593], [1.837, 1.597, 14.704], [5.902, 7.482, 14.342], [8.806, 4.062, 18.125], [9.014, 8.145, 14.205], [6.112, 9.214, 14.392], [2.203, 5.366, 14.379], [3.537, 7.543, 15.443], [2.208, 6.567, 13.132], [6.597, 2.318, 16.869], [0.794, 4.291, 18.097], [10.223, 9.407, 13.883], [8.588, 5.881, 16.408], [4.977, 3.857, 16.566], [3.093, 2.24, 20.197], [10.192, 9.979, 12.253], [0.87, 1.417, 17.201], [6.296, 2.805, 14.398], [4.05, 0.32, 16.69], [9.334, 6.551, 13.406], [3.016, 8.998, 14.616], [1.332, 8.852, 14.181]]}, "structure_after_r2SCAN": {"cell_angstrom": [10.5, 10.5, 29.0], "elements": "O O O O Si Si O Si Si Si Si O O Si O O O O Si O O O Si O O O Si Si O Si Si Si Si O O O O Si O O O Si O Si O O O O Si O O O O O O Si Si O Si O O O O O Si O O O O Si O O Hf O O O O O O O O O O O O O O Hf O Hf O Hf O O Hf O O O O O Hf Hf O Hf O O O O O Hf O Hf Hf Hf O Hf O Hf O Hf O O O O O O Hf Hf Hf O Hf O O O Hf Hf Hf O O O O Hf Hf O O Ce O O O O O Ge Ge O O O O Ge O Ce O O O O Ge Ge Ge O", "tags": "111001101011111101001001001001000101011101111011100000110100111010100101112111121122211222112212121121212222222112221212121211122212112121121112111111111111111111111111", "positions_angstrom": [[1.625, 3.158, 10.319], [10.439, 7.098, 12.24], [6.104, 1.374, 11.833], [1.158, 9.436, 7.172], [10.282, 9.322, 7.978], [5.69, 2.589, 12.842], [10.226, -0.031, 15.033], [3.871, 9.848, 6.486], [1.331, 1.653, 10.707], [7.702, 5.45, 6.437], [3.616, 0.279, 9.331], [4.469, 7.209, 10.872], [1.411, 5.606, 10.873], [2.551, 2.195, 13.423], [3.915, 8.8, 12.968], [10.269, 1.284, 10.613], [6.388, 6.367, 6.238], [8.273, 0.902, 13.108], [8.786, 3.986, 8.83], [4.925, 8.612, 6.316], [10.262, 4.533, 9.081], [4.45, 1.598, 8.807], [5.206, 7.167, 6.999], [8.097, -0.165, 10.72], [5.641, 7.363, 8.564], [8.546, 9.056, 5.398], [3.695, 8.534, 11.388], [4.771, 2.083, 7.294], [7.656, 3.997, 5.703], [1.225, 4.569, 9.707], [1.164, 9.407, 5.56], [3.706, 4.853, 7.894], [9.131, 0.048, 5.801], [4.745, 5.023, 9.165], [3.899, 6.18, 6.958], [8.091, 3.805, 10.302], [9.299, 10.493, 7.43], [7.32, 4.762, 11.399], [6.604, 9.393, 12.63], [1.983, 3.677, 13.645], [9.624, 7.906, 7.517], [9.721, 10.263, 10.798], [4.77, 9.823, 14.966], [7.247, 0.257, 12.027], [4.156, 9.871, 10.569], [0.422, 7.996, 5.152], [2.116, 0.715, 9.683], [6.733, 6.032, 10.608], [5.384, 6.39, 9.819], [3.931, 3.467, 7.062], [6.352, 2.299, 7.162], [4.395, 0.877, 6.251], [0.125, 0.099, 5.094], [2.744, 9.601, 5.301], [4.134, 2.321, 13.2], [0.722, 1.162, 15.622], [9.46, 7.758, 5.882], [2.12, 8.151, 11.213], [7.792, 2.586, 6.508], [8.871, 6.288, 5.661], [8.244, 5.323, 12.618], [6.066, 3.951, 12.052], [10.199, 2.475, 15.516], [8.246, 1.367, 5.519], [5.084, 6.364, 15.155], [8.867, 2.793, 7.719], [1.893, 1.411, 12.191], [2.251, 5.004, 8.593], [7.91, 5.144, 8.043], [1.479, 6.819, 11.876], [3.472, 9.816, 8.074], [10.312, 9.365, 9.588], [2.402, 2.168, 18.393], [6.059, 1.582, 19.628], [1.751, 9.047, 23.851], [6.372, 7.07, 18.68], [3.555, 7.276, 18.101], [5.972, 9.107, 20.123], [8.731, 5.582, 19.925], [6.994, 5.549, 23.854], [0.653, 9.288, 19.439], [3.534, 3.873, 17.906], [2.066, 7.297, 22.034], [9.809, 9.052, 23.801], [9.805, 5.556, 23.808], [8.474, 0.334, 18.315], [0.725, 1.963, 19.645], [5.846, 0.299, 23.422], [4.596, 3.806, 21.841], [8.438, 5.552, 22.332], [3.345, 8.922, 20.093], [4.728, 7.355, 19.775], [4.596, 0.299, 21.836], [7.322, 3.801, 22.038], [7.512, 2.288, 18.619], [7.32, 0.3, 22.038], [3.501, 5.731, 20.13], [4.552, 5.559, 23.799], [6.457, 4.04, 18.272], [1.84, 5.214, 16.026], [5.85, 3.801, 23.425], [4.7, 0.253, 19.797], [7.32, 7.301, 22.04], [7.697, 5.651, 17.994], [2.069, 0.299, 22.034], [9.848, 0.301, 21.848], [9.808, 2.05, 23.802], [6.995, 9.051, 23.854], [2.066, 3.803, 22.028], [3.184, 9.048, 22.318], [4.553, 9.052, 23.791], [9.94, 0.365, 19.757], [2.243, 8.815, 18.26], [0.603, 0.299, 23.429], [9.847, 3.803, 21.849], [5.846, 7.3, 23.426], [4.044, 1.699, 16.503], [0.604, 3.8, 23.429], [3.262, 0.202, 18.293], [0.601, 7.298, 23.432], [8.755, 7.582, 18.148], [1.75, 5.546, 23.852], [8.715, 9.054, 20.222], [1.751, 2.053, 23.845], [5.929, 5.73, 16.374], [1.017, 7.18, 18.096], [10.373, 4.41, 16.234], [3.186, 5.551, 22.32], [8.436, 9.051, 22.33], [4.553, 2.052, 23.79], [10.213, 3.83, 19.73], [6.994, 2.05, 23.849], [5.58, 9.902, 17.731], [2.799, 9.455, 16.277], [8.438, 2.05, 22.328], [10.087, 7.315, 19.635], [3.185, 2.052, 22.316], [10.406, 5.19, 14.34], [8.775, 2.152, 20.234], [9.848, 7.298, 21.848], [0.804, 5.553, 19.941], [2.345, 5.559, 18.491], [7.339, 9.0, 18.652], [4.595, 7.299, 21.838], [4.308, 4.979, 14.61], [8.074, 1.305, 15.127], [7.379, 9.768, 15.375], [2.048, 1.299, 14.696], [6.113, 7.268, 14.278], [9.039, 3.701, 18.07], [9.122, 7.884, 14.243], [6.272, 9.01, 14.284], [2.485, 5.176, 14.395], [3.749, 7.26, 15.35], [2.408, 6.359, 13.134], [6.857, 1.978, 16.738], [1.037, 3.91, 18.032], [10.352, 9.106, 13.84], [8.786, 5.526, 16.358], [5.21, 3.533, 16.492], [3.336, 1.865, 20.136], [10.251, 9.757, 12.239], [1.091, 1.017, 17.164], [6.421, 2.612, 14.294], [4.297, -0.034, 16.657], [9.441, 6.296, 13.445], [3.16, 8.736, 14.584], [1.454, 8.559, 14.195]]}, "run_times": ["melt and quench of 2 cells with the learned potential PET-MAD, 64 runs (168 atoms): 2,099 to 6,248 s each on 4 vCPUs (AMD EPYC, Intel Xeon).", "r²SCAN relaxation, 127 runs (168 atoms): 336 to 10,335 s each on 16 vCPUs (AMD EPYC, Intel Xeon).", "HSE06 single point, 4 runs (168 atoms): 605 to 1,280 s each on 16 vCPUs (AMD EPYC, Intel Xeon)."]}